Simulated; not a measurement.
{"formula": "Ti3Fe4Zn", "space_group": "P4/mmm", "property": "plasma frequency and Fermi velocity", "method": {"name": "r²SCAN", "program": "The DFT code and BoltzTraP2 26.3.1", "known_error": "In our tests on 28 metals, its plasma frequencies missed the measured ones by 13% in the median and were mostly too high, most of all in the magnets Fe and FeSn, at 1.7 and 2.6 times the measured."}, "notes": ["BoltzTraP2 interpolated the bands from 459 irreducible k-points. The sums over the Fermi surface are at 300 K, without spin–orbit coupling. The plasma frequency is Drude's, unscreened. All electrons are taken to have one mean free path λ, which isn't calculated. Correlations that make electrons heavier are left out.", "These are the figures of the magnetic order that is given, and can change much with that order.", "The remaining notes are on the crystal's structure and ground state.", "r²SCAN puts the magnetic metals Cr, Fe and Co too low in energy beside many of their compounds, so one that has been made can seem unstable, most of all where that element is among its competing phases.", "r²SCAN can give a metal moments that are too large, or that the real one lacks, and can choose the wrong order."], "values": {"plasma_frequency_eV": 4.24, "rms_fermi_velocity_1e5_m_per_s": 4.42, "resistivity_times_mean_free_path_1e-16_ohm_m2": 13.8, "lowest_plasma_frequency_eV": 4.23, "highest_plasma_frequency_eV": 4.26, "resistivity_times_mean_free_path_along_best_axis_1e-16_ohm_m2": 13.6, "resistivity_times_mean_free_path_along_worst_axis_1e-16_ohm_m2": 14.3, "spin_polarisation_of_current_percent": 75}, "structure": {"cell": {"a": 3.045, "c": 11.619}, "sites": [["Ti", "1a", 0, 0, 0], ["Ti", "2g", 0, 0, 0.2556], ["Fe", "2h", 0.5, 0.5, 0.1287], ["Fe", "2h", 0.5, 0.5, 0.3818], ["Zn", "1b", 0, 0, 0.5]], "relaxed_in": "r²SCAN", "starting_structure": "a calculated one from the Alexandria database"}, "ground_state": {"method": "r²SCAN", "program": "dft", "energy_above_hull_meV_per_atom": 116, "magnetic_order": "ferrimagnetic"}, "notes_on_the_results": {"notes": ["The plasma frequency is 4.23 eV in the ab plane and 4.26 along c, with a root mean square of 4.24.", "The resistivity times λ is 13.6 × 10⁻¹⁶ Ω m² in the ab plane and 14.3 along c, with a harmonic mean of 13.8.", "The mean plasma frequency is 3.97 eV for the majority spin and 1.50 eV for the minority spin, which add in squares. In these sums the two spins have 0.25 and 0.22 states per eV and atom, with root-mean-square velocities of 5.67 and 2.29 × 10⁵ m/s. With one relaxation time, the current's spin polarisation is 75%, in favour of the majority spin."]}, "run_times": {"this_property": ["r²SCAN single point with band energies, 5 runs (8 atoms, 768 k-points, spin-polarised): from 19 s (bands at 84 k-points) to 34 s (bands at 320 k-points) on 16 vCPUs, summing to 2.1 min.", "BoltzTraP2, band interpolation and Boltzmann transport, 3 runs (8 atoms, 19 bands): from 19 s (84 irreducible k-points) to 25 s (459 irreducible k-points) on 4 vCPUs (AMD EPYC), summing to 64 s.", "Together these used 39 vCPU-minutes."]}}